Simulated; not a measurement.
{"material": "amorphous SiO₂/largely crystalline HfO₂ with an oxide layer of 50% Ca and 50% Na", "family": "dipole layers between amorphous silica and largely crystalline hafnia", "design": {"dopant": "Na", "codopant": "Ca", "share": 50}, "added_cations_1e14_per_cm2": {"Ca": 3.63, "Na": 3.63}, "method": "Learned potentials made this structure. NEP89 quenched the two films, and PET-MAD relaxed them, and then, with every mass set to 25 u, melted the middle of the stack at 5000 K, held it at 3200 K for 4.5 ps, cooled it to 1400 K in 9 ps and then to 100 K, and relaxed it. r²SCAN at 500 eV (PAW, Γ point, dipole correction) then relaxed it for up to 12 steps, towards 0.12 eV/Å. Atoms tagged 0 stayed where the potentials put them, and those tagged 2 moved as one body. The undoped stacks' and crystalline oxides' values were calculated beforehand in the DFT code, with the same PAW files. A threshold shift is the vacuum step of a blank, which is the same stack with a layer of HfO₂, less this stack's.", "check_against_measurements": "This method missed its check: for six elements, differences between mean shifts were 0.32 V off, where 0.25 was allowed and predicting no change gives 0.44. That supports a large change's direction, and not its size. The other quantities are unchecked. No measured shift was compared for Ca. No measured shift was compared for Na.", "limits": "There is no silicon channel, gate metal or fixed charge, and the layer was put at the interface by hand. The potentials have no explicit long-range electrostatics. PET-MAD's energies favour large dipoles more than r²SCAN's do, so it probably exaggerates differences between layers. The slab's free faces can set its gap. The melt's height is fixed by an assumed volume for each oxide, which the added thickness mostly repeats.", "note": "This is one small glass. Its step scatters from glass to glass by 0.6 to 1.2 V, depending on the layer, so only the mean of many is a prediction. A state's shares are as the DFT code divides it among the atoms, and another division would give other shares.", "zero_of_the_shifts": "The blank only adds HfO₂ to HfO₂, which should shift nothing, yet its vacuum step lies 0.26 ± 0.05 V from that of the stack with no layer, for an unknown cause. So the zero of these shifts is unsure by about that much, and those from the blank were mostly more negative than the measured ones.", "threshold_shift_of_all_cells_V": {"mean": -1.185, "standard_error": 0.087, "cells": 128, "mean_from_the_stack_with_no_layer": -0.92}, "r2SCAN": {"vacuum_step_hafnia_less_silica_eV": 0.501, "slab_gap_eV": 3.54, "highest_filled_state_shares": {"O": 0.95, "Si": 0.0, "Hf": 0.04, "Na": 0.0, "Ca": 0.01}, "lowest_empty_state_shares": {"O": 0.67, "Si": 0.24, "Hf": 0.0, "Na": 0.07, "Ca": 0.02}, "threshold_shift_V": -1.84, "largest_force_left_eV_per_angstrom": 0.085, "dopants": {"Ca": {"effective_coordination_number": 4.59, "oxygen_bond_angstrom": 2.307, "share_of_its_oxygens_on_Si": 0.71, "share_of_its_oxygens_on_Hf": 0.57}, "Na": {"effective_coordination_number": 4.63, "oxygen_bond_angstrom": 2.462, "share_of_its_oxygens_on_Si": 0.74, "share_of_its_oxygens_on_Hf": 0.42}}, "Si_O_Si_bridges": 41, "oxygens_on_one_Si": 14, "O_O_bonds": 0}, "structure_from_the_learned_potentials": {"cell_angstrom": [10.5, 10.5, 28.0], "elements": "O Si O O O O Si O O O Si O O O Si O O Si O Si O Si O O O Si O Si Si O Si Si O O O O Si O O O O O Si O O O O O Si Si Si Si O O O O O O O O Si O O Si Si Si O O Si O Si O Hf O O O Hf Hf Hf O O O Hf Hf O O O Hf Hf O O Hf O O O O Hf O O Hf Hf Hf O O O O O O Hf O Hf O O O O O Hf O Hf Hf O Hf O Hf O O O O O O Hf O Hf O O O O O Hf Hf O O O O Na Ca O Ca Ca O Na O O Na O Na Ca O", "tags": "10101111011001011011101010001011110111000010000100101010010000010110110022222221112212211212111112211222112221112121212121212121221122121211121111111111111111", "positions_angstrom": [[4.315, 0.474, 13.835], [9.276, 6.598, 8.726], [2.292, 0.243, 10.888], [2.996, 5.014, 5.009], [7.608, 2.584, 11.174], [8.39, 8.035, 12.167], [8.717, 3.716, 11.902], [9.344, 10.297, 12.981], [1.563, 6.036, 6.74], [8.57, 6.38, 10.128], [2.745, 1.738, 10.347], [9.256, 2.443, 7.294], [2.486, 1.594, 8.733], [4.444, 9.421, 11.624], [8.118, 1.306, 7.182], [9.698, 1.512, 9.9], [5.407, 4.508, 12.492], [5.619, 5.34, 8.28], [2.285, 8.23, 10.703], [3.277, 9.5, 10.479], [4.863, 2.531, 15.108], [3.418, 9.474, 7.263], [10.222, 2.816, 15.681], [8.483, 7.932, 8.208], [1.514, 8.94, 15.966], [4.455, 5.193, 5.712], [5.246, 6.572, 5.35], [1.819, 4.564, 6.076], [4.935, 9.576, 13.219], [4.248, 5.209, 7.37], [2.267, 7.015, 11.853], [0.125, 2.871, 9.991], [7.536, 3.216, 15.301], [9.678, 4.001, 10.612], [0.328, 7.123, 8.672], [3.622, 6.193, 11.46], [8.028, 9.68, 12.351], [1.472, 2.674, 10.845], [0.644, 3.569, 8.581], [4.739, 2.2, 7.426], [10.146, 8.079, 6.298], [4.772, 8.794, 6.687], [7.831, 6.642, 11.527], [6.522, 4.073, 7.761], [7.016, 1.912, 6.149], [3.622, 9.763, 8.866], [6.17, 6.789, 7.808], [7.813, 10.406, 10.848], [5.922, 2.996, 6.67], [5.887, 7.631, 6.434], [8.041, 1.342, 10.119], [8.675, 8.676, 6.782], [0.991, 6.101, 11.611], [8.685, 10.321, 6.831], [4.126, 2.192, 10.902], [0.257, 4.085, 5.973], [2.465, 3.141, 6.598], [8.194, 5.249, 12.345], [2.119, 8.528, 7.116], [7.323, 1.287, 8.597], [10.026, 3.853, 7.427], [3.101, 0.407, 6.53], [5.366, 3.873, 5.41], [5.118, 5.591, 11.392], [0.922, 7.451, 7.179], [3.755, 1.316, 15.211], [6.231, 6.806, 11.498], [9.201, 5.213, 7.827], [8.959, 3.859, 15.686], [5.266, 5.138, 9.816], [3.167, 1.871, 7.278], [7.318, 8.254, 5.944], [9.725, 2.432, 21.461], [8.37, 9.436, 22.922], [3.12, 5.932, 22.932], [8.37, 5.931, 22.923], [9.738, 5.931, 21.455], [7.069, 4.179, 22.561], [9.738, 9.433, 21.453], [9.19, 4.124, 17.368], [4.025, 0.664, 16.739], [7.049, 9.524, 18.86], [1.823, 7.681, 22.562], [7.075, 7.682, 22.553], [4.33, 6.003, 15.61], [8.312, 0.696, 20.971], [5.92, 2.434, 22.99], [0.158, 2.525, 17.703], [7.972, 7.724, 18.775], [3.062, 4.174, 20.981], [9.312, 5.382, 15.281], [1.815, 0.684, 22.569], [6.692, 4.657, 17.162], [4.324, 9.465, 19.34], [6.714, 6.06, 19.291], [6.641, 7.466, 17.181], [2.922, 7.547, 15.341], [0.668, 2.432, 22.991], [5.591, 4.179, 21.177], [6.124, 2.721, 16.788], [3.025, 3.941, 18.838], [4.486, 5.932, 21.459], [0.342, 4.179, 21.178], [5.93, 5.937, 22.981], [1.936, 2.088, 18.459], [9.559, 2.389, 19.338], [3.074, 7.684, 20.977], [5.59, 0.686, 21.177], [4.474, 2.433, 21.468], [1.264, 4.415, 17.895], [3.328, 0.656, 18.777], [3.857, 5.95, 19.137], [5.931, 9.43, 22.983], [4.568, 8.482, 14.307], [5.601, 7.684, 21.165], [3.9, 7.896, 17.208], [7.068, 0.685, 22.56], [7.027, 2.571, 18.757], [4.485, 9.434, 21.461], [0.279, 9.21, 17.548], [3.111, 2.435, 22.95], [2.908, 7.922, 18.919], [8.312, 4.173, 20.973], [7.829, 4.45, 18.949], [0.678, 5.935, 22.986], [1.854, 9.74, 18.732], [3.119, 9.435, 22.933], [4.264, 2.353, 19.412], [0.342, 0.686, 21.178], [3.061, 0.696, 20.982], [5.23, 6.062, 17.431], [1.184, 7.28, 18.232], [1.817, 4.179, 22.568], [8.362, 2.434, 22.941], [9.383, 7.73, 17.165], [0.352, 7.683, 21.168], [6.984, 0.882, 16.955], [8.325, 7.684, 20.968], [8.122, 0.7, 18.697], [0.014, 5.959, 17.198], [9.531, 9.355, 19.308], [0.678, 9.429, 22.984], [2.179, 7.546, 13.367], [9.385, 5.927, 19.198], [6.276, 5.243, 14.5], [5.718, 9.461, 16.997], [9.482, 3.072, 13.102], [0.155, 1.378, 14.075], [0.123, 6.266, 13.725], [4.304, 3.928, 17.385], [2.914, 4.17, 15.509], [9.888, 0.605, 17.371], [2.261, 1.785, 14.961], [2.072, 5.163, 9.761], [6.572, 9.842, 13.084], [0.212, 9.688, 11.071], [5.439, 2.348, 12.668], [1.394, 6.148, 15.647]]}, "structure_after_r2SCAN": {"cell_angstrom": [10.5, 10.5, 28.0], "elements": "O Si O O O O Si O O O Si O O O Si O O Si O Si O Si O O O Si O Si Si O Si Si O O O O Si O O O O O Si O O O O O Si Si Si Si O O O O O O O O Si O O Si Si Si O O Si O Si O Hf O O O Hf Hf Hf O O O Hf Hf O O O Hf Hf O O Hf O O O O Hf O O Hf Hf Hf O O O O O O Hf O Hf O O O O O Hf O Hf Hf O Hf O Hf O O O O O O Hf O Hf O O O O O Hf Hf O O O O Na Ca O Ca Ca O Na O O Na O Na Ca O", "tags": "10101111011001011011101010001011110111000010000100101010010000010110110022222221112212211212111112211222112221112121212121212121221122121211121111111111111111", "positions_angstrom": [[4.36, 0.526, 13.536], [9.276, 6.598, 8.726], [2.365, 0.276, 10.917], [2.996, 5.014, 5.009], [7.528, 2.509, 11.076], [8.39, 7.897, 12.144], [8.624, 3.63, 11.819], [9.361, 10.126, 12.9], [1.563, 6.036, 6.74], [8.481, 6.335, 10.063], [2.733, 1.769, 10.35], [9.256, 2.443, 7.294], [2.486, 1.594, 8.733], [4.472, 9.327, 11.472], [8.118, 1.306, 7.182], [9.693, 1.463, 9.875], [5.259, 4.636, 12.487], [5.619, 5.34, 8.28], [2.179, 8.287, 10.495], [3.251, 9.495, 10.427], [4.647, 2.621, 14.768], [3.418, 9.474, 7.263], [10.214, 3.005, 15.335], [8.483, 7.932, 8.208], [1.248, 9.1, 15.51], [4.455, 5.193, 5.712], [5.246, 6.572, 5.35], [1.819, 4.564, 6.076], [4.937, 9.579, 13.044], [4.248, 5.209, 7.37], [2.137, 7.085, 11.638], [0.084, 2.849, 9.966], [7.42, 3.24, 14.908], [9.593, 3.956, 10.546], [0.328, 7.123, 8.672], [3.529, 6.281, 11.319], [8.035, 9.557, 12.266], [1.419, 2.655, 10.834], [0.644, 3.569, 8.581], [4.739, 2.2, 7.426], [10.146, 8.079, 6.298], [4.772, 8.794, 6.687], [7.743, 6.56, 11.457], [6.522, 4.073, 7.761], [7.016, 1.912, 6.149], [3.622, 9.763, 8.866], [6.17, 6.789, 7.808], [7.851, 10.299, 10.766], [5.922, 2.996, 6.67], [5.887, 7.631, 6.434], [8.039, 1.267, 10.096], [8.675, 8.676, 6.782], [0.893, 6.123, 11.47], [8.685, 10.321, 6.831], [4.076, 2.395, 10.818], [0.257, 4.085, 5.973], [2.465, 3.141, 6.598], [8.015, 5.129, 12.209], [2.119, 8.528, 7.116], [7.323, 1.287, 8.597], [10.026, 3.853, 7.427], [3.101, 0.407, 6.53], [5.366, 3.873, 5.41], [5.026, 5.682, 11.354], [0.922, 7.451, 7.179], [3.616, 1.344, 14.835], [6.166, 6.868, 11.436], [9.201, 5.213, 7.827], [8.857, 3.916, 15.225], [5.244, 5.15, 9.806], [3.167, 1.871, 7.278], [7.318, 8.254, 5.944], [9.488, 2.521, 21.023], [8.133, 9.525, 22.483], [2.882, 6.021, 22.493], [8.133, 6.021, 22.485], [9.501, 6.02, 21.016], [6.831, 4.269, 22.122], [9.5, 9.522, 21.014], [8.976, 4.207, 16.933], [3.839, 0.702, 16.346], [6.825, 9.602, 18.393], [1.586, 7.771, 22.123], [6.838, 7.772, 22.114], [4.084, 6.087, 15.218], [8.074, 0.785, 20.533], [5.683, 2.523, 22.551], [-0.026, 2.656, 17.34], [7.739, 7.808, 18.319], [2.824, 4.264, 20.542], [9.128, 5.464, 14.836], [1.578, 0.773, 22.13], [6.501, 4.769, 16.695], [4.099, 9.547, 18.915], [6.477, 6.147, 18.846], [6.439, 7.515, 16.711], [2.731, 7.646, 15.035], [0.43, 2.521, 22.552], [5.353, 4.269, 20.738], [5.96, 2.822, 16.383], [2.828, 4.032, 18.417], [4.248, 6.022, 21.02], [0.105, 4.269, 20.74], [5.693, 6.026, 22.543], [1.767, 2.188, 17.978], [9.319, 2.45, 18.91], [2.837, 7.774, 20.539], [5.352, 0.775, 20.738], [4.236, 2.523, 21.03], [1.038, 4.535, 17.567], [3.126, 0.741, 18.372], [3.629, 6.043, 18.724], [5.694, 9.52, 22.544], [4.492, 8.561, 14.164], [5.363, 7.773, 20.726], [3.704, 7.986, 16.837], [6.831, 0.774, 22.122], [6.812, 2.665, 18.311], [4.248, 9.523, 21.022], [0.061, 9.306, 17.127], [2.874, 2.524, 22.511], [2.673, 8.026, 18.521], [8.075, 4.262, 20.534], [7.609, 4.545, 18.51], [0.441, 6.025, 22.547], [1.636, 9.839, 18.291], [2.882, 9.524, 22.494], [4.059, 2.44, 18.974], [0.104, 0.776, 20.739], [2.823, 0.785, 20.544], [4.993, 6.132, 17.039], [0.952, 7.398, 17.812], [1.58, 4.268, 22.129], [8.125, 2.523, 22.502], [9.168, 7.816, 16.711], [0.115, 7.772, 20.73], [6.802, 0.96, 16.505], [8.088, 7.774, 20.529], [7.918, 0.771, 18.242], [-0.203, 6.041, 16.818], [9.29, 9.491, 18.84], [0.44, 9.519, 22.546], [2.039, 7.792, 13.068], [9.149, 6.026, 18.75], [6.357, 5.576, 14.367], [5.524, 9.518, 16.523], [9.341, 2.91, 12.99], [-0.011, 1.15, 14.18], [-0.108, 6.713, 13.498], [4.123, 4.05, 16.977], [2.74, 4.225, 14.982], [9.725, 0.726, 16.84], [2.133, 1.724, 14.47], [2.281, 4.78, 10.049], [6.584, 9.731, 12.971], [0.28, 9.836, 11.072], [5.449, 2.487, 12.584], [1.191, 6.284, 15.285]]}, "run_times": ["melt and quench of 2 cells with the learned potential PET-MAD, 64 runs (158 atoms): 2,185 to 5,118 s each on 4 vCPUs (AMD EPYC, Intel Xeon).", "r²SCAN relaxation, 128 runs (158 atoms): 114 to 1,376 s each on 16 vCPUs (AMD EPYC, Intel Xeon).", "HSE06 single point, 4 runs (158 atoms): 381 to 628 s each on 16 vCPUs (AMD EPYC)."]}